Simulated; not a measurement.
{"series": "Br on the dangling bonds in a stack of HfO₂/SiO₂ on Si(001)", "what_changes": "the site", "about": "These values are gathered from the members' own records, and the series may have further members that aren't given here. A pair of members is compared in the methods that have both. The methods disagree on it if two put it in opposite orders, each by more than any stated margin, and it's otherwise too close to tell if one is within that margin. Signs are counted likewise. A percentage is null where the mean size is within the margin. Agreement between methods doesn't show that they're right.", "quantities": [{"quantity": "the binding energy against the free atoms or radicals, in eV, with the Fermi level at mid-gap in Si", "methods_and_checks": ["Plane-wave PAW DFT, with waves that fade out about a cutoff of 510 eV and end at 561, the one k-point (¼, ¼, ¼) and 0.01 eV of Gaussian smearing. The meta-GGA r²SCAN and the screened hybrid HSE06 each relaxed all the atoms, at a fixed lattice. The learned potential PET-MAD proposed the forms. Each defect is in its lowest held charge, and a group such as OH is whole unless a note says otherwise. A layer's band edges are calculated apart, in the same functional on a k-mesh, and lined up by the potential at its inner atoms. They are the bulk material's, and lack a thin layer's confinement, though a monolayer's are those of the lone sheet. A crystal's have r²SCAN's shift from spin–orbit coupling, which nothing else has, and a glass's lie in the tails of its bands. Against 10 measured activation energies of H₂'s reaction with dangling bonds and of the H's loss, with zero-point terms, HSE06 was 0.35 eV off on average (16% of their size). That missed our marks, but beat predicting no change between like cases. The others' mean misses were: HISS 0.36 eV (17%), r²SCAN 0.39 eV (18%). At the Si and Ge of a channel, its barriers counted from H₂ in the gas were on average 0.33 eV too low (21%), and its energies to free an H atom 0.48 eV too high (18%). Some of the measured barriers count from H₂ dissolved in the oxide, which could move that first error by 0.1 eV (6%) either way. Those are all in Si, SiGe, SiC or SiO₂, and no other material's, passivant's or step's energy was checked. r²SCAN's anharmonic X–H stretches were on average 2.6% from 12 measured ones, some of them on free surfaces. That failed our check, as it did no better between like cases than predicting no change. Against 10 measured levels of dangling bonds at Si and SiC under SiO₂, HSE06 was 0.58 eV off on average (28% of the gap). That failed our check, as it did no better between like cases than predicting no change. On Si its +1/0 levels were on average 0.31 eV too low (28%), and its 0/−1 levels 0.13 eV too high (12%). On SiC those of a C adatom over a second-layer C, which may not be the measured centre, were 2.01 eV too high (62%). Against 46 measured levels of main-group defects in bulk crystals, placed in the middle of such stacks' channels, HSE06 gave a value for 43, and was 0.13 eV off on average (7% of the gap). That missed our marks, but beat predicting no change between like cases. Against 24 measured levels of transition metals placed likewise, HSE06 was 0.18 eV off on average (13% of the gap). That passed our check. Against 9 measured levels in insulators, which are less surely assigned, HSE06 gave a value for 7, and was 0.54 eV off on average (8% of the insulator's calculated gap), mostly too low. That missed our marks, but beat predicting no change between like cases. Against 36 measured valence offsets at insulators, HSE06 was 0.73 eV off on average (36% of their size), mostly too low. That missed our marks, but beat predicting no change between like cases. HSE06's isotropic hyperfine couplings were a median of 22% from 9 measured ones. That missed our marks, but beat predicting no change between like cases. For HfO₂/SiO₂ on Si(001), the HSE06 barrier for holes from Si into amorphous SiO₂, as a mean over its interfaces, is 0.61 eV (14%) under the median of 4 laboratories' measurements. For HfO₂/SiO₂ on Si(001), the HSE06 barrier for holes from amorphous HfO₂ into amorphous SiO₂, as a mean over its interfaces, is 0.54 eV (53%) under the median of 2 laboratories' measurements. For HfO₂/SiO₂ on Si(001), the HSE06 barrier for electrons from the valence edge of Si into amorphous SiO₂, as a mean over its interfaces, is 0.63 eV (15%) under the median of 2 laboratories' measurements. "], "members": [{"member": "a dangling bond on Si, backed by two Si and one O, at H102, 0.6 Å into the Si from interface 1, the upper (001) face of Si under SiO₂", "note": "The stack was built round an H atom at this site, so a larger passivant may have less room than one that was there as the insulator grew.", "HSE06": 2.99, "HISS": 3.06, "r²SCAN": 3.17}, {"member": "a dangling bond on Si, backed by two Si and one O, at H114, 0.5 Å into the Si from interface 4, the lower (001) face of Si under SiO₂", "note": "The stack was built round an H atom at this site, so a larger passivant may have less room than one that was there as the insulator grew.", "HSE06": 3.66, "HISS": 3.73, "r²SCAN": 3.84}], "agreement": {"margin": 0.05, "all methods": {"on_each_member's_sign": {"agree": 2, "disagree": 0}, "on_each_pair's_order": {"agree": 1, "disagree": 0}}, "HISS against HSE06": {"on_each_member's_sign": {"agree": 2, "disagree": 0}, "on_each_pair's_order": {"agree": 1, "disagree": 0}, "mean_difference": 0.07, "mean_absolute_difference_as_percent_of_the_mean_size": 2.1, "mean_absolute_difference_in_changes_between_members_as_percent_of_their_mean_size": 0.0}, "r²SCAN against HSE06": {"on_each_member's_sign": {"agree": 2, "disagree": 0}, "on_each_pair's_order": {"agree": 1, "disagree": 0}, "mean_difference": 0.18, "mean_absolute_difference_as_percent_of_the_mean_size": 5.4, "mean_absolute_difference_in_changes_between_members_as_percent_of_their_mean_size": 0.0}}}, {"quantity": "the energy that passivation takes up, in eV, with atoms exchanged with their elements and the Fermi level at mid-gap in Si", "methods_and_checks": ["Plane-wave PAW DFT, with waves that fade out about a cutoff of 510 eV and end at 561, the one k-point (¼, ¼, ¼) and 0.01 eV of Gaussian smearing. The meta-GGA r²SCAN and the screened hybrid HSE06 each relaxed all the atoms, at a fixed lattice. The learned potential PET-MAD proposed the forms. Each defect is in its lowest held charge, and a group such as OH is whole unless a note says otherwise. A layer's band edges are calculated apart, in the same functional on a k-mesh, and lined up by the potential at its inner atoms. They are the bulk material's, and lack a thin layer's confinement, though a monolayer's are those of the lone sheet. A crystal's have r²SCAN's shift from spin–orbit coupling, which nothing else has, and a glass's lie in the tails of its bands. Against 10 measured activation energies of H₂'s reaction with dangling bonds and of the H's loss, with zero-point terms, HSE06 was 0.35 eV off on average (16% of their size). That missed our marks, but beat predicting no change between like cases. The others' mean misses were: HISS 0.36 eV (17%), r²SCAN 0.39 eV (18%). At the Si and Ge of a channel, its barriers counted from H₂ in the gas were on average 0.33 eV too low (21%), and its energies to free an H atom 0.48 eV too high (18%). Some of the measured barriers count from H₂ dissolved in the oxide, which could move that first error by 0.1 eV (6%) either way. Those are all in Si, SiGe, SiC or SiO₂, and no other material's, passivant's or step's energy was checked. r²SCAN's anharmonic X–H stretches were on average 2.6% from 12 measured ones, some of them on free surfaces. That failed our check, as it did no better between like cases than predicting no change. Against 10 measured levels of dangling bonds at Si and SiC under SiO₂, HSE06 was 0.58 eV off on average (28% of the gap). That failed our check, as it did no better between like cases than predicting no change. On Si its +1/0 levels were on average 0.31 eV too low (28%), and its 0/−1 levels 0.13 eV too high (12%). On SiC those of a C adatom over a second-layer C, which may not be the measured centre, were 2.01 eV too high (62%). Against 46 measured levels of main-group defects in bulk crystals, placed in the middle of such stacks' channels, HSE06 gave a value for 43, and was 0.13 eV off on average (7% of the gap). That missed our marks, but beat predicting no change between like cases. Against 24 measured levels of transition metals placed likewise, HSE06 was 0.18 eV off on average (13% of the gap). That passed our check. Against 9 measured levels in insulators, which are less surely assigned, HSE06 gave a value for 7, and was 0.54 eV off on average (8% of the insulator's calculated gap), mostly too low. That missed our marks, but beat predicting no change between like cases. Against 36 measured valence offsets at insulators, HSE06 was 0.73 eV off on average (36% of their size), mostly too low. That missed our marks, but beat predicting no change between like cases. HSE06's isotropic hyperfine couplings were a median of 22% from 9 measured ones. That missed our marks, but beat predicting no change between like cases. For HfO₂/SiO₂ on Si(001), the HSE06 barrier for holes from Si into amorphous SiO₂, as a mean over its interfaces, is 0.61 eV (14%) under the median of 4 laboratories' measurements. For HfO₂/SiO₂ on Si(001), the HSE06 barrier for holes from amorphous HfO₂ into amorphous SiO₂, as a mean over its interfaces, is 0.54 eV (53%) under the median of 2 laboratories' measurements. For HfO₂/SiO₂ on Si(001), the HSE06 barrier for electrons from the valence edge of Si into amorphous SiO₂, as a mean over its interfaces, is 0.63 eV (15%) under the median of 2 laboratories' measurements. "], "members": [{"member": "a dangling bond on Si, backed by two Si and one O, at H102, 0.6 Å into the Si from interface 1, the upper (001) face of Si under SiO₂", "note": "The stack was built round an H atom at this site, so a larger passivant may have less room than one that was there as the insulator grew.", "HSE06": -1.85, "HISS": -2.0, "r²SCAN": -2.02}, {"member": "a dangling bond on Si, backed by two Si and one O, at H114, 0.5 Å into the Si from interface 4, the lower (001) face of Si under SiO₂", "note": "The stack was built round an H atom at this site, so a larger passivant may have less room than one that was there as the insulator grew.", "HSE06": -2.53, "HISS": -2.67, "r²SCAN": -2.7}], "agreement": {"margin": 0.05, "all methods": {"on_each_member's_sign": {"agree": 2, "disagree": 0}, "on_each_pair's_order": {"agree": 1, "disagree": 0}}, "HISS against HSE06": {"on_each_member's_sign": {"agree": 2, "disagree": 0}, "on_each_pair's_order": {"agree": 1, "disagree": 0}, "mean_difference": -0.145, "mean_absolute_difference_as_percent_of_the_mean_size": 6.6, "mean_absolute_difference_in_changes_between_members_as_percent_of_their_mean_size": 1.5}, "r²SCAN against HSE06": {"on_each_member's_sign": {"agree": 2, "disagree": 0}, "on_each_pair's_order": {"agree": 1, "disagree": 0}, "mean_difference": -0.17, "mean_absolute_difference_as_percent_of_the_mean_size": 7.8, "mean_absolute_difference_in_changes_between_members_as_percent_of_their_mean_size": 0.0}}}]}